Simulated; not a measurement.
{"defect": "a dangling bond on Si, backed by two Si and one Ge", "passivant": "F", "place": "0.7 Å into the Si₀.₇₅Ge₀.₂₅ from interface 1, strained Si₀.₇₅Ge₀.₂₅(110) under nitrided SiO₂", "stack": "nitrided SiO₂ on strained Si₀.₇₅Ge₀.₂₅(110)", "series": ["one dangling bond's passivants (at H121, a dangling bond on Si, backed by two Si and one Ge) in a stack of nitrided SiO₂ on strained Si₀.₇₅Ge₀.₂₅(110), by the passivant", "F on the dangling bonds in a stack of nitrided SiO₂ on strained Si₀.₇₅Ge₀.₂₅(110)"], "model": "The clean cell has 235 atoms and is 10.9 × 11.5 Å in the plane. It repeats 19 Å of Si₀.₇₅Ge₀.₂₅ and 13 Å of amorphous SiO₂, with no vacuum. In the plane the Si₀.₇₅Ge₀.₂₅ has r²SCAN's lattice constant of Si (a = 5.444 Å). The alloy has its share of Ge in each plane, at random, but its atoms that bond to the film's anions are all Si, and so are those that bear H. Its band edges are those of a 16-atom cell, which in r²SCAN lay within 0.06 eV (about 10% of the gap) of the mean of six random 64-atom ones. The film is one small, fully bonded network of about 2.3 g/cm³, which stands in for the glass. It has five N atoms near interface 1 and three near interface 2, but its band edges and permittivity are taken as the pure oxide's. The channel's atoms with one, two and three bonds to O or N number 11, 0 and 0 at interface 1, and 10, 0 and 1 at interface 2. The cell has the bonds of a model of nitrided SiO₂ on Si(110). That is one of 48 networks that were annealed by switching bonds under a model of springs, with four H atoms on chosen sorts of site. The learned potential PET-MAD relaxed the lowest, and r²SCAN chose among eight for a low energy, a clean gap, a small field in the channel and a usual density. The cell was aged until 47 anneals and pushes with PET-MAD proposed nothing that r²SCAN put 0.01 eV lower. r²SCAN then relaxed its atoms and its period. A real interface has many local structures, and this is only one.", "method": "Plane-wave PAW DFT in our DFT code, with waves that fade out about a cutoff of 510 eV and end at 561, the one k-point (¼, ¼, ¼) and 0.01 eV of Gaussian smearing. The meta-GGA r²SCAN and the screened hybrid HSE06 each relaxed all the atoms, at a fixed lattice. The learned potential PET-MAD, which knows no charge, relaxed 10 starts of the bare defect and 40 with the passivant, and proposed their forms. Rough neutral single points, and then the relaxed states' orbitals, suggested which charges could be stable with the Fermi level between about -1.6 and 2.5 eV on HSE06's scale below. No charge past ±4 was tried, nor past ±2 in a cell that differs from the clean one only by an O atom or an added H. r²SCAN relaxed the likeliest forms, and any that were built by rule, with the charge +3, +1, 0 or −1 when bare and 0 with the passivant. In each charge that the passivated one held, it also relaxed any new form among the lowest two that another learned potential found from those forms and 32 or more distortions. For the passivated defect that search had two rounds, whose starts and forms are counted together, repeats included. The second had more and other distortions, and handed up to twice as many forms to r²SCAN. HSE06 relaxed the lowest of them, and further starts. Each charge's lowest state was then solved again with a free spin and a search for lower electronic states. A charge counts only if it stays at the defect, and its periodic images are removed by this study's own solution of Komsa and Pasquarello's model for layered dielectrics. The single points are only of the charges that HSE06 holds. So small a cell can't show a shallow level. A layer's band edges are calculated apart, in the same functional on a k-mesh, and lined up by the potential at its inner atoms. They are the bulk material's, and lack a thin layer's confinement, though a monolayer's are those of the lone sheet. A crystal's have r²SCAN's shift from spin–orbit coupling, which nothing else has, and a glass's lie in the tails of its bands. No energy has vibrations or temperature.", "known_errors": "Against 10 measured activation energies of H₂'s reaction with dangling bonds and of the H's loss, with zero-point terms, HSE06 was 0.35 eV off on average (16% of their size). That missed our marks, but beat predicting no change between like cases. The others' mean misses were: HISS 0.36 eV (17%), r²SCAN 0.39 eV (18%). At the Si and Ge of a channel, its barriers counted from H₂ in the gas were on average 0.33 eV too low (21%), and its energies to free an H atom 0.48 eV too high (18%). Some of the measured barriers count from H₂ dissolved in the oxide, which could move that first error by 0.1 eV (6%) either way. Those are all in Si, SiGe, SiC or SiO₂, and no other material's, passivant's or step's energy was checked. r²SCAN's anharmonic X–H stretches were on average 2.6% from 12 measured ones, some of them on free surfaces. That failed our check, as it did no better between like cases than predicting no change. Against 10 measured levels of dangling bonds at Si and SiC under SiO₂, HSE06 was 0.58 eV off on average (28% of the gap). That failed our check, as it did no better between like cases than predicting no change. On Si its +1/0 levels were on average 0.31 eV too low (28%), and its 0/−1 levels 0.13 eV too high (12%). On SiC those of a C adatom over a second-layer C, which may not be the measured centre, were 2.01 eV too high (62%). Against 46 measured levels of main-group defects in bulk crystals, placed in the middle of such stacks' channels, HSE06 gave a value for 43, and was 0.13 eV off on average (7% of the gap). That missed our marks, but beat predicting no change between like cases. Against 24 measured levels of transition metals placed likewise, HSE06 was 0.18 eV off on average (13% of the gap). That passed our check. Against 9 measured levels in insulators, which are less surely assigned, HSE06 gave a value for 7, and was 0.54 eV off on average (8% of the insulator's calculated gap), mostly too low. That missed our marks, but beat predicting no change between like cases. Against 36 measured valence offsets at insulators, HSE06 was 0.73 eV off on average (36% of their size), mostly too low. That missed our marks, but beat predicting no change between like cases. HSE06's isotropic hyperfine couplings were a median of 22% from 9 measured ones. That missed our marks, but beat predicting no change between like cases. A 4×4 k-mesh moved r²SCAN's formation energies of seven defects by up to 0.03 eV (about 1%) in a stack on Si that is 12 Å wide, and a Si vacancy's by 0.18 eV (about 5%) in one of 11 Å. The search for forms had one round unless the method says two, and it can miss a lower one, above all in a glass. After one round, a harder search put some charge over 0.1 eV lower in r²SCAN in 18 of 70 random defects, by 0.55 eV on average (19% of those formation energies) and up to 1.3. After two, a third round did so in 8 of 50 others, by 0.47 eV on average (23% of those formation energies) and up to 1.0. A state with fewer than two unpaired electrons had our DFT code's light search for lower electronic states, and its standard one lowered none of 180 such states. In 139 defects, VASP's r²SCAN levels on the same structures differed by 0.02 eV on average (0.8% of the first layer's HSE06 gap). In 73 cases drawn at random, a wider search from another seed found a passivated form over 0.1 eV lower in r²SCAN for 21, by up to 3.44 eV (74% of its binding energy). In 69 cases, VASP's r²SCAN binding energy on the same structures differed by 0.03 eV on average (0.5%).", "notes": ["The stack was built round an H atom at this site, so a larger passivant may have less room than one that was there as the insulator grew.", "In each charge the search preferred forms in which the passivant stays as a cap on that atom. One with other bonds can be lower.", "The lone interstitial: In HSE06's charge +1 it brings the new bonds Si56–F236 and Si67–F236. In HSE06's charge −1 it brings the new bond Si65–F236.", "Bare: At a level outside the gap of Si₀.₇₅Ge₀.₂₅, one of the two charges would in time give its carrier to those bands. It stays at the defect here, since this thin cell's gap is wider or its own atoms hold it.", "With the passivant: No other charge was run, as no form had an orbital at the defect that could take one in that range. This cell can't show a shallow level."], "conventions": "Edges, levels and orbitals count from each functional's own valence edge of Si₀.₇₅Ge₀.₂₅, where that layer comes nearest to the bare defect, though a lone interstitial inside that layer counts from the edge at its own place. A built-in field makes that edge vary with depth, which moves any energy that changes the charge. A binding energy is what it takes to remove the passivant, and a reaction energy is negative where passivation gives energy off. An energy at an edge or at mid-gap has the Fermi level there in Si₀.₇₅Ge₀.₂₅, and each defect in its lowest held charge. Atoms keep their numbers in the clean stack, added ones follow those, and z runs across the layers. Each near atom is at its periodic image nearest the defect, so a bond may cross the cell's edge. An IAO charge is an atom's charge in our DFT code's intrinsic atomic orbitals.", "band_edges_eV": {"HSE06": {"Si₀.₇₅Ge₀.₂₅": {"valence": 0.0, "conduction": 0.9}, "amorphous SiO₂": {"valence": -3.77, "conduction": 3.7}}, "HISS": {"Si₀.₇₅Ge₀.₂₅": {"valence": 0.0, "conduction": 1.16}, "amorphous SiO₂": {"valence": -4.26, "conduction": 4.29}}, "TASK": {"Si₀.₇₅Ge₀.₂₅": {"valence": 0.0, "conduction": 0.82}, "amorphous SiO₂": {"valence": -3.55, "conduction": 4.94}}, "r²SCAN": {"Si₀.₇₅Ge₀.₂₅": {"valence": 0.0, "conduction": 0.55}, "amorphous SiO₂": {"valence": -3.17, "conduction": 3.19}}, "G₀W₀ from HSE06, in the bulk crystal, on HSE06's scale, with no like correction to the defect's levels": {"known_error": "G₀W₀'s edges aren't shown to be better than the hybrids'. It has no vertex terms or vibrations, its gap of Si is 1.41 eV, or 26% over the 1.12 measured at room temperature, and a start from r²SCAN made seven crystals' gaps 6 to 15% narrower.", "Si₀.₇₅Ge₀.₂₅": {"valence": -0.55, "conduction": 0.61}}}, "binding_energy_eV": {"against a free F atom": {"with both in charge 0": {"HSE06": 5.59, "HISS": 5.7, "r²SCAN": 5.73}, "at the valence edge": {"HSE06": 5.59, "HISS": 5.7, "r²SCAN": 5.73}, "at mid-gap": {"HSE06": 5.59, "HISS": 5.7, "r²SCAN": 5.73}, "at the conduction edge": {"HSE06": 5.38, "HISS": 5.55, "r²SCAN": 5.63}}, "against interstitial F, as found at one place 9.4 Å into the Si₀.₇₅Ge₀.₂₅": {"at the valence edge, where HSE06 gives that the charge +1": {"HSE06": 2.72, "r²SCAN": 2.87}, "at mid-gap, where HSE06 gives that the charge +1": {"HSE06": 3.17, "r²SCAN": 3.14}, "at the conduction edge, where HSE06 gives that the charge −1": {"HSE06": 2.65, "r²SCAN": 2.78}}}, "reaction_energy_at_mid-gap_eV": {"exchanging atoms with F₂ molecules": {"HSE06": -4.81, "HISS": -5.05, "r²SCAN": -4.88}, "from HF, giving off 1/2 H₂": {"HSE06": -1.91, "HISS": -2.01, "r²SCAN": -2.06}}, "effect on the gap of Si₀.₇₅Ge₀.₂₅": {"bare, it has a deep level in the gap; with the passivant, it is neutral across the gap": ["HSE06", "HISS", "r²SCAN"]}, "lowest_held_charges_as_the_Fermi_level_rises_through_that_gap": {"bare": {"HSE06": ["0", "−1"], "HISS": ["0", "−1"], "TASK": ["0", "−1"], "r²SCAN": ["0", "−1"]}, "passivated": {"HSE06": ["0"], "HISS": ["0"], "r²SCAN": ["0"]}}, "charge_transition_levels_eV": {"bare": {"+1/0": {"HSE06": -0.11, "HISS": -0.05, "TASK": -0.39, "r²SCAN": -0.28}, "0/−1": {"HSE06": 0.68, "HISS": 1.01, "TASK": 0.47, "r²SCAN": 0.45}}, "passivated": "No deep level was found."}, "agreement_of_the_functionals": {"spread_of_the_binding_energy_at_mid-gap": "0.14 eV, or 3% of HSE06's binding energy", "all_give_the_reaction_with_the_elements_one_sign": true, "all_give_one_effect_on_the_gap": true}, "bare_at_mid-gap_in_HSE06": [{"charge": "0", "net_spin_moment_mu_B": 1, "atoms": [{"atom": "Si112", "bonds_angstrom": {"Si109": 2.323, "Si119": 2.344, "Ge101": 2.363}, "bond_angles_degrees": [110.5, 110.7, 111.6], "iao_charge": -0.07, "iao_charge_in_the_clean_stack": 0.04}], "largest_move_of_a_host_atom_angstrom": {"within 5 Å": 0.05, "beyond": 0.01}, "hirshfeld_spins": {"Si112": 0.57}, "hyperfine_couplings_MHz": [{"atom": "Si112", "isotope": "Si-29", "isotropic": -276.5, "principal_values": [-412.6, -209.5, -207.4]}, {"atom": "Si97", "isotope": "Si-29", "isotropic": -34.7, "principal_values": [-45.9, -29.5, -28.7]}, {"atom": "Si100", "isotope": "Si-29", "isotropic": -36.3, "principal_values": [-45.8, -32.4, -30.7]}, {"atom": "Ge89", "isotope": "Ge-73", "isotropic": -15.7, "principal_values": [-20.5, -13.5, -13.2]}], "localised_orbitals": [{"eV": 1.07, "spin": "down", "filling": 0.0, "share_on_the_near_atoms": 0.73, "largest_shares": {"Si112": 0.41}}], "included_correction_for_periodic_images_eV": 0.0}], "passivated_in_HSE06": [{"charge": "0", "net_spin_moment_mu_B": 0, "atoms": [{"atom": "F236", "bonds_angstrom": {"Si112": 1.61}, "iao_charge": -0.54}, {"atom": "Si112", "bonds_angstrom": {"F236": 1.61, "Si109": 2.335, "Si119": 2.361, "Ge101": 2.378}, "bond_angles_degrees": [107.2, 108.4, 109.5, 110.0, 110.3, 111.3], "iao_charge": 0.58, "iao_charge_in_the_clean_stack": 0.04}], "new_bonds_angstrom": {"Si112–F236": 1.61}, "largest_move_of_a_host_atom_angstrom": {"within 5 Å": 0.04, "beyond": 0.02}, "included_correction_for_periodic_images_eV": 0.0, "near_atoms_angstrom": {"Si112": [0.45, -0.03, -0.67], "F236": [-0.45, 0.03, 0.67], "Si109": [1.74, -1.98, -0.54], "Si119": [1.82, 1.89, -0.78], "Ge101": [-1.0, -0.11, -2.55], "O196": [2.69, -1.66, 0.76], "O231": [-2.6, 2.13, 0.45], "O222": [2.92, 2.09, 0.44], "O193": [-0.68, -0.97, 3.49], "O211": [-1.61, 1.7, 2.87], "O216": [2.87, 0.46, 2.41], "O168": [-3.31, -1.51, 1.01], "Si117": [0.52, 3.82, -0.75], "Si102": [-2.34, -2.1, -2.4], "Si151": [-1.12, 0.55, 3.93], "Si157": [-2.93, 2.15, 2.04], "Si100": [3.08, -2.03, -2.52], "Si97": [3.08, 1.83, -2.73], "Ge89": [0.37, -0.1, -4.57]}}], "binding_energy_in_a_second_code_eV": {"about": "r²SCAN single points on the same structures, against a free F atom, with both cells in charge 0 and no correction for their images.", "VASP 6.6.1": 5.71, "our DFT code": 5.73}, "run_times": ["r²SCAN relaxation in our DFT code, 6 runs (234 to 235 atoms): 61 to 214 s each on 16 vCPUs (AMD EPYC, Intel Xeon).", "search of the defect's forms with the learned potential PET-MAD, 5 runs (234 to 236 atoms): 238 to 556 s each on 16 vCPUs (AMD EPYC).", "r²SCAN single point with a search for lower states in our DFT code, 4 runs (234 to 235 atoms): 123 to 346 s each on 16 vCPUs (AMD EPYC, Intel Xeon).", "r²SCAN rough single points on the proposed forms in our DFT code, 10 runs (234 to 236 atoms): 59 to 140 s each on 16 vCPUs (AMD EPYC, AMD EPYC 9755, Intel Xeon, Intel Xeon 6975P-C).", "HSE06 relaxation in our DFT code, 4 runs (234 to 235 atoms): 222 to 788 s each on 16 vCPUs (AMD EPYC, Intel Xeon).", "HSE06 single point with a search for lower states in our DFT code, 4 runs (234 to 235 atoms): 30 to 40 s each on one H200.", "HISS single point with a search for lower states in our DFT code, 4 runs (234 to 235 atoms): 45 to 57 s each on one H200.", "TASK single point with a search for lower states in our DFT code, 4 runs (234 to 235 atoms): 108 to 494 s each on 16 vCPUs (AMD EPYC, Intel Xeon).", "r²SCAN relaxation in our DFT code, 21 runs (235 to 236 atoms): 11 to 20 s each on one H100.", "relaxations with a learned potential, and not DFT, 8 runs (235 to 236 atoms): 3 to 10 s each on one shared H100.", "r²SCAN single point with a search for lower states in our DFT code, 5 runs (235 to 236 atoms): 12 to 14 s each on one H100.", "HSE06 relaxation in our DFT code, 9 runs (235 to 236 atoms): 15 to 41 s each on one H100.", "HSE06 single point with a search for lower states in our DFT code, 4 runs (235 to 236 atoms): 34 to 39 s each on one H100.", "HISS single point with a search for lower states in our DFT code (235 atoms): 50 s on one H100."]}